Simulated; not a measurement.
{"formula": "CsOs2O6", "space_group": "Fd-3m", "property": "relaxed structure and ground state", "method": {"name": "LAK", "program": "VASP 6.6.1", "in_general": "The crystal is relaxed with density functional theory in VASP, a plane-wave PAW code, using LAK, a meta-GGA functional, with spin. DFT starts from a learned potential's guess (PET-MAD or PET-OMat) where that lies near the starting structure, and from the starting structure too where the guess goes far. A few collinear magnetic orders are tried wherever a moment survives, and the relaxation keeps the starting symmetry unless such an order lowers it. All this is at 0 K, for perfectly ordered crystals, without zero-point energy, spin–orbit coupling, a Hubbard U or long-range dispersion forces. VASP gives the energies, forces and stresses, and our own optimiser moves the atoms and the cell, with the stress corrected for the finite cutoff.", "caveats": ["The ground state's runs didn't search the filling of the open d or f shell, so a state of lower energy, perhaps with a gap, may have been missed."]}, "caution": "Some of these results are doubtful; see the notes after them.", "structure": {"origin_choice": 2, "cell": {"a": 10.239}, "sites": [["Cs", "8a", 0.125, 0.125, 0.125], ["Os", "16d", 0.5, 0.5, 0.5], ["O", "48f", 0.4343, 0.125, 0.125]], "relaxed_in": "LAK", "starting_structure": "a calculated one from the Materials Project", "before_relaxation": {"space_group": "Fd-3m", "origin_choice": 2, "cell": {"a": 10.191}, "sites": [["Cs", "8a", 0.125, 0.125, 0.125], ["Os", "16d", 0.5, 0.5, 0.5], ["O", "48f", 0.436, 0.125, 0.125]]}}, "values": {"volume_Å3_per_atom": 14.91, "density_g_per_cm3": 7.54, "formation_energy_eV_per_atom": -1.473, "band_gap_eV": 0.0, "magnetic_order": "antiferromagnetic", "net_spin_moment_μB_per_formula_unit": 0.0, "largest_atomic_spin_moment_μB": 1.05}, "notes_on_the_results": {"notes": ["Relaxed CsOs₂O₆: space group Fd-3m, 18 atoms in the primitive cell, 14.91 Å³ per atom, 7.54 g/cm³", "Neighbours: Cs has 18 O (6 at 3.17 and 12 at 3.67 Å). Os has 6 O at 1.93 Å [OsO₆ octahedron]. O has 2 Os at 1.93 Å (139° apart) and 3 Cs (1 at 3.17 and 2 at 3.67 Å). The shortest Os–Os distance is 3.62 Å.", "Formation energy: −1.473 eV per atom, from bcc Cs (space group Im-3m), hcp Os (space group P6_3/mmc) and O₂ molecules.", "Magnetism: undecided, since the states that were compared may fill their orbitals differently. The results here are for the one that ends lowest, which is antiferromagnetic, with no net moment. Spins are opposed in 2/3 of the Os–Os pairs at 3.62 Å. The spins form alternating (100) layers, 2.6 Å apart. The moments within atomic spheres, whose radii are about 0.4 of each atom's shortest bond and so grow with it, are Os ±1.05 μB.", "This is the lowest state found from six collinear starts. On the structure relaxed from parallel spins, rougher runs with fewer k-points give the states these energies in meV per Os, by the share of Os–Os pairs that are opposed: this order (2/3 at 3.62 Å and 2/3 at 6.28 Å), −47; half at 3.62 Å and half at 6.28 Å, −36; 1/3 at 3.62 Å and 2/3 at 6.28 Å, −34; 2/3 at 3.62 Å and 1/3 at 6.28 Å, −16.9; parallel, 0. With each relaxed and with the full k-points, this state lies 49 meV per Os below parallel spins. The list leaves out the state without moments, which lies at +280.", "This order drops a symmetry axis through the Os ions, whose partly filled d level can then take a filling of its orbitals that parallel spins may have missed. So its difference from parallel spins may not be a coupling of the spins and isn't counted as one, and the order is in doubt.", "This order strains the crystal by up to 0.3% and shifts atoms by up to 0.02 Å, which is averaged out in the structure above.", "Band gap (LAK): none, so it is a metal. The density of states at the Fermi level, averaged over about 0.1 eV, is 0.31 per eV per atom."], "on_the_method": {"caveats": ["This order drops a symmetry axis through the Os ions, whose partly filled d level can then take a filling of its orbitals that parallel spins may have missed. So its difference from parallel spins may not be a coupling of the spins and isn't counted as one, and the order is in doubt."]}}, "run_times": {"this_calculation": ["VASP, LAK single point, 6 runs (18 atoms, light settings): from 2.8 min (4×4×4 k-mesh) to 7.7 min (4×4×4 k-mesh, spin-polarised) on 4 vCPUs (AMD EPYC), summing to 35 min.", "VASP, LAK single point, 6 runs (spin-polarised): from 7.2 min (18 atoms, 6×6×6 k-mesh) to 18 min (36 atoms, 108 k-points) on 16 vCPUs (AMD EPYC), summing to 68 min.", "The learned potential PET-OMat, finite-difference Hessian to precondition DFT's relaxation, 5 runs: from 8 s to 10 s (both of those: 18 atoms) on 4 vCPUs (AMD EPYC), summing to 45 s.", "VASP, LAK relaxation, 5 runs (spin-polarised): from 9.1 min (18 atoms, 5×5×5 k-mesh, 4 steps) to 65 min (36 atoms, 36 k-points, 6 steps) on 16 vCPUs, summing to 2.4 h.", "VASP, LAK single point with band energies (18 atoms, 200 k-points, bands at 95 k-points, spin-polarised): 17 min on 16 vCPUs (AMD EPYC).", "Together these used 64 vCPU-hours."]}}